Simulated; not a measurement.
{"formula": "Na3Pb2PaSe6", "space_group": "C2/m", "property": "Bader charges", "method": {"name": "r²SCAN+rVV10, with Bader's analysis of the density", "program": "our DFT code", "known_error": "In our tests on over 100 crystals, our DFT code's and VASP's mean charges of an element differed by 0.01 e in the median, and by about 0.3 e at most, in perchlorates, where our DFT code's match a calculation with all the electrons."}, "notes": ["A Bader charge is not an oxidation state: in a salt it's usually smaller, and in an alloy it also counts how the atoms share the space.", "Our own script averages the atoms' charges, and gives any maximum of the density on a bond between two like atoms of a non-metal or metalloid to those atoms.", "The values leave out spin–orbit coupling.", "The remaining notes are on the crystal's structure and ground state.", "Few compounds of Pa have been made, so a missing competing phase is likelier than usual.", "Without spin–orbit coupling, the gap in r²SCAN+rVV10 of a compound of Pb, Bi or Po can be far wider than the real one, as it is in PbTe and Bi₂Te₃.", "With spin–orbit coupling a gap in r²SCAN+rVV10 is usually too narrow, so it needn't be nearer the real one than the gap without."], "values": {"mean_charges_e": {"Na": 0.86, "Pb": 0.96, "Pa": 2.17, "Se": -1.11}, "mean_basin_volumes_Å3": {"Na": 9.8, "Pb": 25.3, "Pa": 20.1, "Se": 37.0}}, "structure": {"cell": {"a": 7.422, "b": 12.858, "c": 7.206, "beta": 110.29}, "sites": [["Na", "2a", 0, 0, 0], ["Na", "4g", 0, 0.3254, 0], ["Pb", "4h", 0, 0.1653, 0.5], ["Pa", "2d", 0, 0.5, 0.5], ["Se", "4i", 0.2739, 0, 0.7377], ["Se", "8j", 0.234, 0.3462, 0.7405]], "relaxed_in": "r²SCAN+rVV10", "starting_structure": "a calculated one from the Alexandria database"}, "ground_state": {"method": "r²SCAN+rVV10", "program": "our DFT code", "energy_above_hull_meV_per_atom": 0, "magnetic_order": "none"}, "run_times": {"this_property": ["Our DFT code, r²SCAN+rVV10 single point with Bader charges (12 atoms, 5×5×5 k-mesh): 12 s on 16 vCPUs (Intel Xeon)."]}}